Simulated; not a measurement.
{"formula": "BiSbO4", "space_group": "C2/c", "property": "the phonon spectrum, its stability, and the vibrational entropy and zero-point energy", "method": {"name": "harmonic phonons, starting from the crystal as relaxed in r²SCAN", "program": "dft", "settings": {"functional": "PBEsol"}, "run_in": "PBEsol", "as_run": ["The crystal was first relaxed again in that method, from 13.14 to 13.07 Å³ per atom.", "The LO–TO splitting is from Born charges and ε∞ found by perturbation theory with PBEsol."], "by_quantity": ["standard entropy: PBEsol, harmonic, at 298 K, on the crystal relaxed again in that", "heat capacity: PBEsol, harmonic, at constant volume, at 298 K, on the crystal relaxed again in that", "highest phonon at Γ without LO–TO splitting: PBEsol, harmonic, on the crystal relaxed again in that"], "in_general": "Force constants come from frozen waves, after relaxing the crystal again if the functional is another, and the LO–TO splitting from Born charges. Anharmonicity is left out, so a structure that heat keeps stable can have imaginary modes. Soft modes depend strongly on the cell, and therefore on the functional. Nine in ten simple crystals' entropies lie within 6% of measured ones (76 tests; CRC Handbook; Robie and Hemingway, 1995). The DFT code gives the forces and Born charges. Our own scripts find the force constants and frequencies at the calculated wavevectors. phonopy interpolates between them, and the scripts sum over its modes."}, "notes": ["Harmonic phonons with PBEsol, by frozen waves at 6 distinct wavevectors, interpolated by phonopy from a superlattice that is at least 9 Å across. The crystal was first relaxed again in that method, from 13.14 to 13.07 Å³ per atom. The LO–TO splitting is from Born charges and ε∞ found by perturbation theory with PBEsol.", "Dispersion: every mode's frequency in cm⁻¹ along three lines from Γ, in the reciprocal axes of the conventional cell, up to the wave that doubles the primitive cell. A point with * is interpolated. At ζ = 0 the modes have the field of a long wave along that line. On a superlattice under 10 Å across, a low mode with * can be off by half or more, as one was in HfVGe."], "values": {"has_no_imaginary_phonon_by_PBEsol": true, "lowest_optical_phonon_at_Γ_(negative_if_imaginary)_by_PBEsol_in_cm⁻¹": 56, "highest_phonon_at_Γ_without_the_LO_shift_by_PBEsol_in_cm⁻¹": 734, "lowest_phonon_among_the_waves_that_double_the_cell_(negative_if_imaginary)_by_PBEsol_in_cm⁻¹": 32, "most_imaginary_phonon_(negative_or_0_if_there_is_none)_by_PBEsol_in_cm⁻¹": 0, "top_of_the_phonon_spectrum_by_PBEsol_in_cm⁻¹": 746, "mean_phonon_frequency_by_PBEsol_in_cm⁻¹": 336, "ratio_of_the_lowest_phonon_gap's_upper_edge_to_its_lower_(1_if_there_is_no_gap)_by_PBEsol": 1.07, "zero-point_energy_by_PBEsol_in_meV_per_atom": 62.6, "vibrational_entropy_at_298_K_by_PBEsol_in_J/(K·mol_of_atoms)": 21.9, "harmonic_heat_capacity_at_298_K_by_PBEsol_in_J/(K·mol_of_atoms)": 19.5}, "structure": {"cell": {"a": 12.056, "b": 4.917, "c": 5.507, "beta": 104.96}, "sites": [["Bi", "4e", 0, 0.2379, 0.25], ["Sb", "4c", 0.25, 0.25, 0], ["O", "8f", 0.0963, 0.0921, 0.9614], ["O", "8f", 0.1879, 0.4599, 0.6828]], "relaxed_in": "r²SCAN", "starting_structure": "a measured one from the Crystallography Open Database"}, "notes_on_the_results": {"notes": ["Structure in PBEsol: {\"group\": \"C2/c\", \"cell\": {\"a\": 11.998, \"b\": 4.934, \"c\": 5.502, \"beta\": 105.57}, \"sites\": [[\"Bi\", \"4e\", 0, 0.2433, 0.25], [\"Sb\", \"4c\", 0.25, 0.25, 0], [\"O\", \"8f\", 0.0957, 0.0917, 0.9633], [\"O\", \"8f\", 0.1845, 0.4563, 0.6768]]} Neighbours: Bi has 8 O (4 at 2.17 to 2.31 and 4 at 2.78 to 2.95 Å). Sb has 6 O (2 at 1.97 and 4 at 2.02 Å) [SbO₆ octahedron, angles 82 to 98°]. O1 has 1 Sb at 1.97 Å and 2 Bi at 2.17 and 2.31 Å. O2 has 2 Sb at 2.02 Å (133° apart) and 2 Bi at 2.78 and 2.95 Å. The shortest Bi–Sb distance is 3.62 Å, Bi–Bi 3.65 Å and Sb–Sb 3.69 Å.", "Stability: no mode is imaginary at the wavevectors that were calculated, and the interpolation finds none between them, though it can miss a weak instability to a uniform strain.", "At Γ the optical modes are at 56, 73, 116, 135, 135, 151, 152, 185, 199, 207, 234, 240, 246, 259, 268, 306, 311, 365, 381, 383, 397, 407, 433, 456, 498, 551, 585, 593, 610, 639, 671, 704 and 734 cm⁻¹. That is without the field of a longitudinal wave, which raises no mode above the highest. The whole spectrum's top is 746 cm⁻¹.", "On the zone's boundary, where a wave doubles the cell, the lowest mode at each point is 32 cm⁻¹ at q = (1, 0, 0), 49 cm⁻¹ at q = (1/2, 1/2, 1/2), 53 cm⁻¹ at q = (0, 0, 1/2), 61 cm⁻¹ at q = (1/2, 1/2, 0) and 72 cm⁻¹ at q = (1, 0, 1/2). The softest has 79% of its kinetic energy on Bi and 13% on Sb. Bi moves furthest. Here q is in the reciprocal axes of the conventional cell.", "Branches, with each element's share of their kinetic energy: 28 from 0 to 510 cm⁻¹ (58% O, 21% Bi, 21% Sb); 8 from 545 to 746 cm⁻¹ (96% O). The gap between them is 35 cm⁻¹ wide, and the frequency of its upper edge is 1.07 times that of its lower edge.", "The mean frequency is 336 cm⁻¹. By element it is 105 for Bi, 228 for Sb and 421 for O. At 298 K the root-mean-square displacement along one axis, averaged over all directions, is 0.082 Å for Bi, 0.058 Å for Sb and 0.087 Å for O. On a superlattice under 10 Å across they may be off by 5% or more, since it has few of the long waves on which they rest.", "The zero-point energy is 62.6 meV per atom, and the vibrational free energy, with it, is 30 meV per atom at 298 K, −64 at 600 K and −245 at 1000 K. At 298 K the entropy is 21.9 and the heat capacity at constant volume 19.5 J/(K·mol of atoms), which is 78% of 3R. These leave out anharmonicity and thermal expansion.", "Along (ζ, 0, 0), ζ = 0: 0 (×3), 56, 73, 116, 135, 135, 152, 178, 199, 207, 219, 234, 240, 248, 259, 269, 306, 311, 367, 381, 383, 397, 433, 456, 495, 498, 551, 585, 610, 610, 671, 704, 716, 734; ζ = 1/2*: 26, 27, 62, 70, 74, 111, 124, 129, 145, 181, 188, 202, 227, 227, 245, 258, 262, 274, 293, 300, 352, 381, 398, 403, 430, 455, 494, 495, 549, 577, 611, 615, 681, 689, 730, 731; ζ = 1: 32, 35, 73, 82, 98, 112, 115, 120, 141, 177, 187, 188, 220, 235, 265, 265, 266, 269, 279, 289, 342, 379, 409, 416, 420, 455, 488, 496, 548, 574, 612, 617, 680, 690, 727, 737.", "Along (0, ζ, 0), ζ = 0: 0 (×3), 56, 73, 121, 135, 135, 151, 152, 185, 199, 207, 234, 246, 259, 268, 303, 306, 343, 365, 381, 396, 397, 407, 433, 456, 503, 551, 585, 593, 639, 671, 704, 712, 734; ζ = 1/2*: 62, 68, 74, 83, 118, 124, 130, 142, 147, 166, 185, 201, 210, 224, 241, 251, 256, 277, 299, 320, 359, 386, 389, 410, 422, 435, 456, 489, 563, 577, 582, 627, 658, 686, 722, 745; ζ = 1: 32, 35, 73, 82, 98, 112, 115, 120, 141, 177, 187, 188, 220, 235, 265, 265, 266, 269, 279, 289, 342, 379, 409, 416, 420, 455, 488, 496, 548, 574, 612, 617, 680, 690, 727, 737.", "Along (0, 0, ζ), ζ = 0: 0 (×3), 56, 87, 116, 135, 135, 152, 154, 199, 207 (×2), 234, 240, 246, 259, 280, 306, 311, 381, 383, 397, 399, 433, 456, 487, 498, 551, 585, 610, 634, 671, 681, 704, 734; ζ = 1/4*: 34, 44, 61, 62, 112, 129, 132, 133, 154, 169, 185, 197, 217, 220, 240, 255, 272, 276, 298, 314, 378, 381, 401, 402, 435, 444, 488, 502, 563, 587, 614, 637, 663, 664, 718, 734; ζ = 1/2: 53 (×2), 76 (×2), 127 (×2), 151 (×2), 157 (×2), 183 (×2), 217 (×2), 261 (×2), 266 (×2), 305 (×2), 378 (×2), 405 (×2), 436 (×2), 496 (×2), 581 (×2), 631 (×2), 650 (×2), 730 (×2)."]}, "run_times": {"this_calculation": ["PBEsol single point, 93 runs: from 6 s (12 atoms, 60 k-points) to 82 s (24 atoms, 60 k-points) on 4 vCPUs, summing to 51 min.", "PBEsol relaxation (12 atoms, 60 k-points, 7 steps): 12 s on 4 vCPUs (Intel Xeon).", "PBEsol single point with band energies, 2 runs (12 atoms, 60 k-points): 9 s (bands at 134 k-points) and 9 s (bands at 22 k-points) on 4 vCPUs.", "PBEsol DFPT permittivity and Born charges with their ground state (12 atoms, 100 k-points, 100-point k-mesh for the density and further k-points of its own for the field's response): 15 s on 16 vCPUs (Intel Xeon).", "phonopy, phonon spectrum and thermal properties from given force constants (12 atoms): 7 s on 4 vCPUs (AMD EPYC).", "phonopy, phonon dispersion from given force constants (12 atoms): 2 s on 4 vCPUs (AMD EPYC).", "Together these used 3.5 vCPU-hours."]}}